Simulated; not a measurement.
{"molecule": "Hf(OMe)4(PMe3)", "what": "The cross section and rate for the ionisation of tetramethoxo(trimethylphosphine)hafnium by electrons, with its polarisability, in the gas", "formula": "C7H21HfO4P", "ligands": {"OMe": "methoxo", "PMe3": "trimethylphosphine"}, "about": "Each species is calculated as one molecule in vacuum, in its lowest form found. Molecules are chosen to fill series, and some have never been made.", "series": ["The ions of Hf(PMe3)X4, in the gas", "The ions of Hf(OMe)4L (L neutral), in the gas"], "method": {"structure": "The lowest form found of the neutral, a singlet, from starts that the learned potential OrbMol-v2 proposed. It was relaxed in ωB97X-D3(BJ), in PySCF.", "cross_section": "The binary-encounter-Bethe (BEB) model of Kim and Rudd (Phys. Rev. A 50, 3954), a formula with no fitted constant, on the binding and kinetic energies of Hartree–Fock orbitals from PySCF 2.15.1. Those are in def2-TZVP. The level with the largest share (94%) of the orbital that ωB97X-D3(BJ)'s ion lacks is moved to ωB97M-V's vertical ionisation energy, as is any that lies above that, and the others keep Hartree–Fock's energies, which are often too deep. The rates depend strongly on those levels, so they're rougher than the peak. It's the total over all the ions that a collision gives, but leaves out excitation followed by autoionisation. Orbitals of like energies are listed together. Atoms beyond Ne have that basis uncontracted, and SBKJC core potentials, after Huo and Kim (Chem. Phys. Lett. 319, 576). Ionisation from those cores is left out.", "on_G₀W₀'s_levels": "The same sum, on ωB97X-D3(BJ)'s orbitals in that basis, with their binding energies from PySCF's G₀W₀ (density-fitted, by analytic continuation), and with no level moved. Each estimates a band of the photoelectron spectrum, without spin–orbit coupling, though beyond about 20 eV a real band often breaks up into satellites. Levels that DFT puts deeper than 40 eV only keep DFT's energies, and are marked so. A level's make-up is Löwdin's, in the free atoms' orbitals.", "dipole_and_polarisability": "ωB97M-V without its VV10 term, in PySCF, with all electrons in x2c-TZVPPall and diffuse functions. The polarisability is the electronic part alone, from the dipole in small static fields."}, "checks_against_measurements": ["On 1 measured peak cross section of a transition metal's compound, BEB on Hartree–Fock's levels is off by 0.30 Å² (2.0%), but that is too few to judge. BEB on G₀W₀'s levels is off by 9.7%.", "The rates, and the cross sections away from the peak, aren't checked.", "On 23 measured first photoelectron bands of transition metals' compounds (mostly closed shells), G₀W₀ is off by a mean of 0.25 eV (2.6%) and at most 0.7 eV, which passes the limit of 5% that was set beforehand. Their deeper levels aren't checked.", "On 16 measured polarisabilities (of hydrides, halides, three metallocenes and OsO4), ωB97M-V is off by a mean of 0.31 Å³ (3.6%), which passes the limit of 6% that was set beforehand, as do its trends. It had no case like this one, so this counts as unchecked."], "vertical_ionisation_energy_eV": {"ωB97M-V": 8.6, "PBE0-D3(BJ)": 8.15, "r²SCAN-D4": 7.76, "B2GP-PLYP-D3(BJ)": 8.49}, "Hartree–Fock_orbitals_[binding_eV,kinetic_eV,electrons]": [[9.8, 31.6, 2, "moved to the ionisation energy"], [11.0, 54.0, 6], [11.4, 49.3, 4], [11.9, 46.0, 6], [12.9, 29.2, 4], [14.8, 27.6, 2], [15.3, 29.0, 4], [15.8, 38.5, 8], [16.1, 31.2, 6], [16.3, 34.9, 4], [16.3, 44.1, 4], [16.6, 34.2, 6], [16.9, 34.6, 2], [19.9, 22.1, 2], [24.0, 43.0, 8], [25.8, 33.6, 4], [28.3, 24.9, 2], [34.8, 70.5, 8], [44.5, 43.3, 6], [80.8, 33.1, 2], [306.0, 436.0, 14], [558.0, 794.4, 8]], "BEB_cross_section_Å²": {"10 eV": 0.272, "12 eV": 0.97, "15 eV": 3.55, "20 eV": 10.2, "30 eV": 21.0, "50 eV": 30.4, "70 eV": 32.9, "100 eV": 32.6, "200 eV": 26.5, "500 eV": 15.8, "1000 eV": 9.67}, "its_peak": {"eV": 80, "Å²": 33.1}, "BEB_rate_coefficient_for_Maxwellian_electrons_m³_per_s": {"kT = 2 eV": {"value": 6.6e-16, "with_the_methods'_highest_and_lowest_ionisation_energies": [6.6e-16, 8.9e-16]}, "kT = 3 eV": {"value": 5.4e-15, "with_the_methods'_highest_and_lowest_ionisation_energies": [5.4e-15, 6.3e-15]}, "kT = 5 eV": {"value": 3.7e-14, "with_the_methods'_highest_and_lowest_ionisation_energies": [3.7e-14, 4e-14]}, "kT = 10 eV": {"value": 2.1e-13, "with_the_methods'_highest_and_lowest_ionisation_energies": [2.1e-13, 2.1e-13]}}, "on_G₀W₀'s_levels": {"G₀W₀_levels_[binding_eV,kinetic_eV,electrons,make-up]": [[8.9, 40.2, 2, "34% P 3p, 33% O 2p"], [9.5, 57.4, 6, "76% O 2p"], [10.0, 50.9, 4, "64% O 2p"], [10.5, 42.8, 2, "45% O 2p"], [10.6, 48.3, 4, "56% O 2p"], [12.1, 29.8, 4, "60% C 2p"], [13.9, 28.3, 2, "59% C 2p, 39% H 1s"], [14.3, 31.9, 4, "52% C 2p, 30% H 1s"], [14.3, 37.0, 4, "45% C 2p, 25% H 1s"], [14.7, 37.2, 10, "44% C 2p, 28% O 2p"], [14.8, 49.3, 2, "48% O 2p, 27% C 2p"], [14.9, 32.4, 6, "49% C 2p, 24% H 1s"], [15.1, 27.4, 2, "52% C 2p, 26% H 1s"], [15.1, 37.5, 2, "40% C 2p, 30% O 2p"], [15.2, 33.4, 2, "44% C 2p, 22% O 2p"], [15.5, 27.5, 2, "48% C 2p, 24% H 1s"], [17.9, 23.1, 2, "39% C 2p, 27% P 3s"], [21.3, 45.0, 8, "36% C 2s, 32% H 1s"], [22.6, 34.4, 4, "52% C 2s, 36% H 1s"], [24.4, 24.5, 2, "41% C 2s, 24% H 1s"], [29.3, 70.6, 8, "62% O 2s"], [40.3, 43.0, 6, "95% Hf 5p", "DFT's"], [72.3, 33.6, 2, "97% Hf 5s", "DFT's"], [280.0, 435.6, 14, "99% C 1s", "DFT's"], [521.7, 793.8, 8, "100% O 1s", "DFT's"]], "BEB_cross_section_Å²": {"10 eV": 0.31, "12 eV": 2.04, "15 eV": 5.54, "20 eV": 14.1, "30 eV": 26.3, "50 eV": 36.4, "70 eV": 38.7, "100 eV": 37.9, "200 eV": 30.3, "500 eV": 17.9, "1000 eV": 10.9}, "its_peak": {"eV": 76, "Å²": 38.8}, "BEB_rate_coefficient_for_Maxwellian_electrons_m³_per_s": {"kT = 2 eV": 1.1e-15, "kT = 3 eV": 8.2e-15, "kT = 5 eV": 5.2e-14, "kT = 10 eV": 2.7e-13}, "agreement": "Its first level, at 8.88 eV, is 3% above ωB97M-V's vertical ionisation energy. Its peak is 17% above that on Hartree–Fock's levels, and its rate at kT = 3 eV is 52% above theirs."}, "in_ωB97M-V": {"dipole_moment_D": 2.51, "mean_polarisability_Å³": 26.2}, "atoms_in_ωB97X-D3(BJ)_Å": "Hf 0.000 0.000 0.000; C 1.155 -1.590 2.678; O 0.728 -1.073 1.463; H 0.734 -2.598 2.853; H 2.257 -1.674 2.712; H 0.843 -0.947 3.525; C -2.919 -0.450 -1.122; O -1.978 0.026 -0.201; H -3.620 -1.156 -0.637; H -3.517 0.382 -1.538; H -2.438 -0.978 -1.967; C 1.709 2.179 -1.520; O 0.953 1.687 -0.449; H 1.805 1.435 -2.333; H 1.241 3.087 -1.946; H 2.728 2.453 -1.188; C 0.836 -1.840 -2.648; O 0.447 -1.018 -1.598; H 1.502 -1.302 -3.349; H 1.380 -2.730 -2.279; H -0.041 -2.193 -3.222; C -1.673 3.164 1.286; P -0.802 1.741 2.008; C 0.509 2.514 3.008; C -1.979 1.111 3.246; H -0.994 3.661 0.578; H -2.541 2.789 0.724; H -2.005 3.882 2.051; H 0.112 3.268 3.705; H 1.229 2.987 2.323; H 1.040 1.737 3.577; H -2.317 1.898 3.938; H -1.506 0.302 3.821; H -2.845 0.691 2.715", "run_times": ["ωB97X-D3(BJ) relaxations of a neutral species, with its vibrations, and its single points in four functionals and with spin–orbit coupling, and its ions at that structure, its Hartree–Fock orbitals and its dipole in small fields, in PySCF (34 atoms): 3,451 s on 16 vCPUs (AMD EPYC).", "ωB97X-D3(BJ) single points of a neutral and its cation, with the neutral's Hartree–Fock orbitals and G0W0 levels, in PySCF (34 atoms): 1,124 s on 32 vCPUs (AMD EPYC)."]}